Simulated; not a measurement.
{"formula": "FeIn3Ti2O10", "space_group": "P2_1", "property": "relaxed structure and formation energy", "method": {"name": "r²SCAN+U (U = 2.5 eV on Fe and 1.4 eV on Ti)", "program": "dft", "known_error": "On oxides and halides with a U in our tests, it missed measured formation enthalpies by 0.03 eV per atom and volumes by 1% on average. Its competing phases and elements may have used any of our builds. Put on one zero, their energies agreed within 0.13 meV per atom in nine of ten, but about one magnetic run in fifty ended in another state."}, "notes": ["A learned potential took the relaxation's first steps, and DFT finished it. No distortion of lower symmetry was looked for, except any that an order of spins or orbitals brings, so the crystal may be unstable against one.", "The hull is built from a list of measured and predicted phases of these elements, in the same method. Most of those were relaxed by a learned potential and then loosely by DFT, which in a few left the potential's cell as it was.", "The energies of the metals with a U, and of O₂, F₂ and Cl₂, each have a shift that is fitted to measured formation enthalpies.", "A label such as In1 counts that element's sites, in the structure's order.", "The formation energy is relative to Fe's fitted energy, tetragonal In, Ti's fitted energy and O₂'s fitted energy.", "Our list of phases has no other structure of this formula, so none was compared.", "The relaxed crystal is itself among the listed phases, one from the Materials Project.", "Its gap is called direct or indirect in the zone of the magnetic cell, which is twice as large as the crystal's primitive cell and folds its bands.", "In our tests on oxides, the gap in r²SCAN with a U missed measured ones by 0.5 eV on average, and was about as often too wide as too narrow.", "r²SCAN+U can choose the wrong magnetic order, or give one to a crystal that really has none."], "structure": {"cell": {"a": 5.925, "b": 10.119, "c": 6.411, "beta": 107.94}, "sites": [["Fe", "2a", 0.1901, 0, 0.493], ["In", "2a", 0.2289, 0.823, 0.9968], ["In", "2a", 0.2489, 0.153, 0.0027], ["In", "2a", 0.2712, 0.4882, 0.005], ["Ti", "2a", 0.2572, 0.6575, 0.5006], ["Ti", "2a", 0.303, 0.3101, 0.5093], ["O", "2a", 0.0531, 0.1985, 0.5031], ["O", "2a", 0.1061, 0.9881, 0.1641], ["O", "2a", 0.1411, 0.6559, 0.1689], ["O", "2a", 0.1431, 0.4727, 0.5005], ["O", "2a", 0.168, 0.32, 0.1714], ["O", "2a", 0.3359, 0.9888, 0.8323], ["O", "2a", 0.3601, 0.6562, 0.8321], ["O", "2a", 0.374, 0.8381, 0.4965], ["O", "2a", 0.3886, 0.3202, 0.8311], ["O", "2a", 0.4372, 0.1208, 0.494]], "relaxed_in": "r²SCAN+U (U = 2.5 eV on Fe and 1.4 eV on Ti)", "before_relaxation": {"source": "a calculated one from the Materials Project", "space_group": "P2_1", "cell": {"a": 5.975, "b": 10.226, "c": 6.506, "beta": 107.74}, "sites": [["Fe", "2a", 0.1928, 0, 0.4944], ["In", "2a", 0.2287, 0.8234, 0.9978], ["In", "2a", 0.25, 0.154, 0.0022], ["In", "2a", 0.2696, 0.489, 0.0032], ["Ti", "2a", 0.2559, 0.657, 0.4998], ["Ti", "2a", 0.3029, 0.3109, 0.5091], ["O", "2a", 0.0564, 0.197, 0.4984], ["O", "2a", 0.1094, 0.9888, 0.1667], ["O", "2a", 0.1368, 0.6567, 0.1695], ["O", "2a", 0.1422, 0.4714, 0.5014], ["O", "2a", 0.1701, 0.3216, 0.1722], ["O", "2a", 0.3349, 0.9886, 0.8311], ["O", "2a", 0.3602, 0.6565, 0.8318], ["O", "2a", 0.373, 0.8361, 0.4972], ["O", "2a", 0.3879, 0.3214, 0.8287], ["O", "2a", 0.4453, 0.118, 0.5009]]}}, "values": {"formation_energy_eV_per_atom": -2.402, "energy_above_hull_meV_per_atom": 11, "band_gap_eV": 2.59, "gap_is_direct": false, "least_direct_gap_eV": 2.65, "density_g_per_cm3": 5.96, "volume_Å3_per_atom": 11.43, "magnetic_order": "antiferromagnetic", "kind_of_order_is_decided_in_this_method": true, "net_moment_μB_per_formula_unit": 0.0, "dimensions_of_bonding": 3, "is_polar": true, "nearest_neighbours_Å": {"Ti–O": 1.84, "Fe–O": 1.91, "In–O": 2.14}, "neighbours": {"Fe": "6 O at 1.91 to 2.18 Å [FeO₆ octahedron, uneven bonds, angles 73 to 116°]", "In1, In2 and In3": "6 O at 2.14 to 2.31 Å [InO₆ octahedron, angles 75 to 106°]", "Ti1 and Ti2": "6 O at 1.84 to 2.09 Å [TiO₆ octahedron, uneven bonds, angles 75 to 111°]", "O1 and O4": "2 Ti at 1.85 to 1.99 Å and 1 Fe at 2.01 to 2.18 Å", "O2 and O6": "1 Fe at 2.02 to 2.08 Å and 3 In at 2.14 to 2.26 Å", "O3, O5, O7 and O9": "1 Ti at 1.97 to 2.07 Å and 3 In at 2.14 to 2.31 Å", "O8": "2 Ti at 1.95 and 1.96 Å and 1 Fe at 1.96 Å", "O10": "2 Ti at 1.84 and 2.09 Å and 1 Fe at 1.91 Å"}, "shortest_distances_of_other_pairs_Å": {"Ti–Ti": 3.05, "Fe–Ti": 3.1, "In–In": 3.31, "Fe–In": 3.51, "In–Ti": 3.51}, "lowest_mixture_of_other_formulas": [{"formula": "In2O3", "space_group": "Ia-3", "share_of_atoms": 0.469, "formation_energy_eV_per_atom": -1.94, "structure_is_from": "the Materials Project"}, {"formula": "TiO2", "space_group": "I4_1/amd", "share_of_atoms": 0.375, "formation_energy_eV_per_atom": -3.301, "structure_is_from": "the Materials Project"}, {"formula": "Fe2O3", "space_group": "R-3c", "share_of_atoms": 0.156, "formation_energy_eV_per_atom": -1.703, "structure_is_from": "the Materials Project"}], "energy_above_that_mixture_meV_per_atom": 11}, "notes_on_the_results": {"notes": ["Through its 6 O, Fe shares edges with 2 Ti, and corners with 6 In and 4 Ti. Through its 6 O, each In shares edges with 6 In, and corners with 2 Fe and 4 Ti. Through its 6 O, each Ti shares edges with 1 Fe and 1 Ti, and corners with 2 Fe, 6 In and 2 Ti (Ti–O–Ti 131 to 155°).", "The TiO₂ in the mixture lies 8 meV per atom below its usual form, which is in space group P4_2/mnm (COD 9001681).", "Occupations of the d shells' natural orbitals, out of 1 for each spin, with U = 2.5 eV on Fe and 1.4 eV on Ti: Fe, majority 1.00 × 2, 0.99 × 3 and minority 0.26, 0.23, 0.10, 0.09, 0.08; Ti1, 0.31, 0.28, 0.18, 0.16, 0.15 in both spins; Ti2, majority 0.29, 0.28, 0.18, 0.16, 0.15 and minority 0.29, 0.28, 0.17, 0.16, 0.15."]}, "run_times": {"relaxation_and_ground_state": ["The learned potential PET-OMat, first guess at the structure, which DFT may not use (32 atoms): 12 s on 4 vCPUs (AMD EPYC).", "r²SCAN+U single point, 3 runs (32 atoms, spin-polarised): from 43 s (32 k-points) to 2.4 min (120 k-points) on 4 vCPUs, summing to 3.9 min.", "r²SCAN+U single point (32 atoms, 96 k-points, spin-polarised): 5 s on one H100 GPU.", "r²SCAN+U relaxation (32 atoms, 32 k-points, spin-polarised, 7 steps): 1.8 min on 4 vCPUs (AMD EPYC).", "r²SCAN+U single point (32 atoms, 32 k-points, light settings): 34 s on 4 vCPUs (AMD EPYC).", "r²SCAN+U single point, 15 runs (spin-polarised): from 13 s (32 atoms, 32 k-points, light settings) to 74 s (64 atoms, 60 k-points) on 16 vCPUs (AMD EPYC), summing to 7.3 min.", "r²SCAN+U single point with band energies, 2 runs (64 atoms, 60 k-points, spin-polarised): 2.2 min (bands at 25 k-points) and 4.2 min (bands at 49 k-points) on 16 vCPUs (AMD EPYC).", "r²SCAN+U single point with band energies (64 atoms, 60 k-points, bands at 15 k-points, spin-polarised): 6 s on one H100 GPU.", "Together these used 4.1 vCPU-hours and 11 s of an H100."]}}